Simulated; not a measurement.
{"formula": "RbCoH4", "space_group": "C2/m", "property": "spin–orbit splittings at the band edges", "method": {"name": "r²SCAN with spin–orbit coupling", "program": "dft", "known_error": "In our tests on 11 semiconductors with no atom heavier than tellurium, r²SCAN's split-off energies were typically 5% under the measured ones (in Carrier and Wei, arXiv:cond-mat/0403409), while its gaps are usually too narrow, and its spin splittings have had only one test against measurement (Sakano et al., arXiv:1205.3005)."}, "notes": ["The bands, and so the gap, were made self-consistent with spin–orbit coupling, with no atom moved.", "The crystal has an inversion, which with time reversal keeps every level twofold, so no band's spins are split.", "Coordinates of k are in the reciprocal axes of the conventional cell.", "The remaining notes are on the crystal's structure and ground state.", "r²SCAN puts the magnetic metals Cr, Fe and Co too low in energy beside many of their compounds, so this crystal's energy above the hull may be too high."], "values": {"r²SCAN_gap_without_the_coupling_eV": 0.55, "r²SCAN_gap_with_the_coupling_eV": 0.55, "valence_top_at": "zone-boundary point k = (0, 0, 0.5)", "conduction_bottom_at": "zone-boundary point k = (0, 0, 0.5)", "valence_spin_splitting_meV": 0, "valence_spin_splitting_coefficient_α_eV_Å": 0, "conduction_spin_splitting_meV": 0, "conduction_spin_splitting_coefficient_α_eV_Å": 0}, "structure": {"cell": {"a": 11.977, "b": 5.907, "c": 4.418, "beta": 109.87}, "sites": [["Rb", "4i", 0.1742, 0, 0.1049], ["Co", "4i", 0.4583, 0, 0.7114], ["H", "4g", 0, 0.311, 0], ["H", "4i", 0.3404, 0, 0.7469], ["H", "8j", 0.0873, 0.3339, 0.5597]], "relaxed_in": "r²SCAN", "starting_structure": "a calculated one from the Alexandria database"}, "ground_state": {"method": "r²SCAN", "program": "dft", "energy_above_hull_meV_per_atom": 94, "magnetic_order": "none"}, "notes_on_the_results": {"notes": ["Without the coupling, neither edge is a threefold level that lies clear of the other bands, so no split-off energy is given.", "The remaining notes are on the crystal's structure and ground state.", "At its size, the gap in r²SCAN is typically 20 to 40% too narrow, by our tests, and can be under half the real one."]}, "run_times": {"this_property": ["r²SCAN+SOC single point with band energies (12 atoms, 120 k-points, with a search for the band edges over many further k-points): 6 s on 16 vCPUs (Intel Xeon)."]}}